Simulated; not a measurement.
{"formula": "Y3Mg3Ag2Au", "space_group": "P-62m", "property": "electric field gradients and quadrupole couplings", "method": {"name": "r²SCAN", "program": "dft", "known_error": "These runs use's own PAW data, which differ from the ground state's."}, "notes": ["The gradients are for atoms at rest. Vzz is the tensor's principal value of largest size. A coupling is the size of eQVzz/h, for the isotope's tabulated quadrupole moment Q (Stone, IAEA, INDC(NDS)-0833, 2021).", "Spin–orbit coupling is left out, which can move the gradients at and beside Au. In our tests it moved some heavy elements' by next to nothing, and Bi's in Bi₂Se₃ by over half."], "caution": "Some of these results are doubtful; see the notes after them.", "structure": {"cell": {"a": 7.569, "c": 4.215}, "sites": [["Y", "3f", 0.4083, 0, 0], ["Mg", "3g", 0.7578, 0, 0.5], ["Ag", "2d", "1/3", "2/3", 0.5], ["Au", "1a", 0, 0, 0]], "relaxed_in": "r²SCAN", "starting_structure": "a calculated one from the Open Quantum Materials Database"}, "values": {"sites": {"Y": {"Vzz_1e21_V_per_m2": 1.39, "asymmetry": 0.85}, "Mg": {"Vzz_1e21_V_per_m2": 0.32, "asymmetry": 0.61, "isotope": "25Mg", "quadrupole_coupling_size_MHz": 1.56, "highest_NQR_line_MHz": 0.441}, "Ag": {"Vzz_1e21_V_per_m2": 3.97, "asymmetry": 0.0}, "Au": {"Vzz_1e21_V_per_m2": 2.68, "asymmetry": 0.0, "Vzz_axis": "along c", "isotope": "197Au", "quadrupole_coupling_size_MHz": 35.5, "highest_NQR_line_MHz": 17.7}}}, "ground_state": {"method": "r²SCAN", "program": "dft", "energy_above_hull_meV_per_atom": 11, "magnetic_order": "none"}, "notes_on_the_results": {"notes": ["By Löwdin's projections in the DFT code, Au's d orbitals hold 9.72 electrons, and dxy + dx²−y² − (dxz + dyz)/2 − dz² is −0.04, with z along the axis of Vzz. These counts move charge from anions to cations, so they compare only between sites with like neighbours, and to about 0.03 electron. A positive imbalance makes Vzz more positive, but uneven p orbitals, which aren't counted, often outweigh it.", "The gradient at Au is less sure than the known error says. Those of linear gold(I) were 11 to 38% too small, and those of square-planar gold(III) up to 1.9 mm/s off, most of all where the measured one is near zero.", "At Y, Mg and Ag, a coarser mesh of k-points may change the gradient by up to a quarter, or by 0.04 × 10²¹ V/m² where it is small.", "Where the asymmetry is near 1, Vzz's sign and axis say little."]}, "run_times": {"this_property": ["r²SCAN single point with electric field gradients (9 atoms, 2,299 k-points): 4.7 min on 4 vCPUs (Intel Xeon).", "r²SCAN single point with electric field gradients on a coarser k-mesh as a check (9 atoms, 1,215 k-points): 73 s on 4 vCPUs (Intel Xeon).", "r²SCAN single point (9 atoms, 588 k-points): 30 s on 4 vCPUs (AMD EPYC).", "Together these used 25 vCPU-minutes."]}}